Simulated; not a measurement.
{"formula": "TlCrBr4", "space_group": "C2/c", "property": "magnetocrystalline anisotropy and orbital moments", "method": {"name": "r²SCAN with spin–orbit coupling, in the projected form, by second variation", "program": "dft", "known_error": "On insulators with first-row d³ or high-spin d⁵ ions in our tests, it missed the measured anisotropy by up to 0.35 meV per magnetic atom. On eight of those in the DFT code, second variation missed by up to 0.13 meV, which was half of that crystal's measured value, and gave the wrong sign for one with a tiny anisotropy. r²SCAN has no unique form for spins that can tilt. On 60 random magnets with small cells, in the DFT code but with older PAW data and coarser k-meshes, the spin–orbit part in its multicollinear form, which we trust less, differed from the projected form's by a median of 21%, and had the other sign for 6. In the projected form, second variation came within 10% of self-consistent runs for 56 of the 58 of those that had both."}, "notes": ["These values belong to the calculated collinear order, which may well not be the real one, and another order would have others.", "With so heavy an element, second variation can be a third off a self-consistent result.", "The anisotropy is for 0 K, and includes the dipolar energy. We haven't tested the orbital moments against measurements.", "An element's sites are numbered as they come in the structure.", "The remaining notes are on the crystal's structure and ground state.", "In our tests on five chlorides and bromides, the gap in r²SCAN with a U was up to 1.5 eV too narrow.", "r²SCAN+U+rVV10 can choose the wrong magnetic order, or give one to a crystal that really has none."], "caution": "Some of these results are doubtful; see the notes after them.", "values": {"anisotropy_constant_MJ_per_m3": 0.1, "anisotropy_energy_meV_per_magnetic_atom": 0.12, "easy_axis": "[0.74 0 1]", "hard_axis": "[1 0 −2]", "direction_is_clear_of_the_known_error": false, "spin_magnetisation_T": 0.19, "orbital_moments_μB": {"spins along [0.74 0 1]": {"Cr": 0.019, "Br1": 0.004, "Br2": 0.005}, "spins along b": {"Cr": 0.01, "Br1": 0.004, "Br2": 0.002}}}, "structure": {"cell": {"a": 9.536, "b": 13.665, "c": 6.334, "beta": 116.35}, "sites": [["Tl", "4e", 0, 0.1473, 0.25], ["Cr", "4e", 0, 0.5722, 0.25], ["Br", "8f", 0.1718, 0.4428, 0.186], ["Br", "8f", 0.1568, 0.2965, 0.6893]], "relaxed_in": "r²SCAN+U+rVV10 (U = 1 eV on Cr)", "starting_structure": "a calculated one from the Alexandria database"}, "ground_state": {"method": "r²SCAN+U+rVV10", "program": "dft", "energy_above_hull_meV_per_atom": 65, "magnetic_order": "ferromagnetic", "kind_of_order_is_decided_in_this_method": false}, "notes_on_the_results": {"notes": ["Spin–orbit coupling is added to the collinear state by second variation. In r²SCAN the spin moments within atomic spheres are Cr 2.81, Br1 −0.04 μB. This calculation leaves out the U, so its moments and gap differ from the ground state's. Without spin–orbit coupling, and on a rough k-mesh, the gap is about 1.7 eV.", "The easiest direction comes out as [0.74 0 1]. Spins along b cost 0.120 meV per magnetic atom more, and along [1 0 −2], the hardest, 0.140. The barrier between the first two is K = 0.104 MJ/m³. In our tests on insulators semilocal functionals have missed by as much as this K, so which direction is easiest is in some doubt.", "In meV per magnetic atom, the energy along b less that along [0.74 0 1] is made of +0.124 from spin–orbit coupling in second variation and −0.004 from the dipolar fields between the atoms (without a sample's shape). Half the change in each element's spin–orbit energy is Tl −0.013, Cr −0.035, Br +0.167. That splits what two elements cause together equally between them, and would add up to the first part if second order were exact.", "Orbital moments are means over a site's atoms, projected on orthogonalised (Löwdin) atomic orbitals, in second variation, and positive where parallel to the atom's spin.", "The anisotropy field 2|K|/M would be 1.39 T and the hardness 1.92, but no field, magnetic hardness or energy product is given as a value where μ₀M is under 0.2 T.", "The dipolar part is summed over the spin density of the run without spin–orbit coupling. It leaves out each atom's field on itself, taking an atom to be all the points that lie nearest to it. With touching spheres as the atoms, it would be −0.003 meV per magnetic atom, in place of −0.004.", "In its projected form, r²SCAN sees the spin density only along the direction that is being tested, so a tilt of the spins away from that direction has no exchange field.", "The finest k-mesh has 192 points, with a smearing of 0.05 eV. The directions are compared by their free energies at that smearing. The PAW data and the cutoff, of 528 eV, are the defaults of the DFT code.", "The remaining notes are on the crystal's structure and ground state.", "The crystal's relaxation moved far from the starting structure.", "The magnetic order is undecided, since the lowest states are too close to rank with confidence.", "The gap depends on the order: in r²SCAN+U+rVV10 and on the same k-points, another state, with opposed spins and no net moment, has a gap that is 0.06 eV wider."]}, "run_times": {"this_property": ["r²SCAN single point (12 atoms, 24 k-points, spin-polarised): 18 s on 4 vCPUs (Intel Xeon).", "NumPy and SciPy, dipolar sum over the spin density: 12 s on 4 vCPUs (Intel Xeon).", "r²SCAN single point with force-theorem magnetic anisotropy, continued from the converged state, 2 runs (12 atoms, 24 k-points, spin-polarised): 48 s and 2.1 min (192-point k-mesh for the non-self-consistent bands) on 4 vCPUs (Intel Xeon).", "Together these used 14 vCPU-minutes."]}}